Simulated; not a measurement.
{"formula": "Zr5Ru6Sn", "space_group": "Immm", "property": "Mössbauer parameters", "of": {"nucleus": "99Ru"}, "method": {"name": "r²SCAN", "program": "dft", "known_error": "In our tests its isomer shifts missed 11 measured ones by 0.06 mm/s on average, of a range of 1.9."}, "notes": ["The parameters are for atoms at rest. Velocities are for the γ ray of 89.4 keV. The coupling is eQVzz, for the excited level's tabulated quadrupole moment Q of +231 mb (Stone, IAEA, INDC(NDS)-0833, 2021). A site's number counts its element's sites in the structure's order.", "The isomer shift is against Ru metal, from the density at the nucleus by a straight line that is fitted to the measured shifts of 11 sites. Four of those are complex ions, which we calculated in salts of our own choice. We haven't compared this nucleus's calculated couplings with measured ones.", "Spin–orbit coupling is left out, which can move the gradients at and beside Sn. In our tests it moved some heavy elements' by next to nothing, and Bi's in Bi₂Se₃ by over half.", "Where the asymmetry is near 1, the signs and Vzz's axis say little."], "values": {"sites": {"Ru1": {"isomer_shift_mm_per_s": -0.29, "quadrupole_coupling_mm_per_s": 0.12, "Vzz_1e21_V_per_m2": 1.59, "asymmetry": 0.88, "Vzz_axis": "along c"}, "Ru2": {"isomer_shift_mm_per_s": -0.17, "quadrupole_coupling_mm_per_s": -0.11, "Vzz_1e21_V_per_m2": -1.42, "asymmetry": 0.21, "Vzz_axis": "at 85° to its shortest bond (to Zr)"}}, "mean_isomer_shift_mm_per_s": -0.21}, "structure": {"cell": {"a": 4.589, "b": 6.499, "c": 13.792}, "sites": [["Zr", "2a", 0, 0, 0], ["Zr", "4i", 0, 0, 0.3389], ["Zr", "4j", 0.5, 0, 0.1687], ["Ru", "4h", 0, 0.2559, 0.5], ["Ru", "8l", 0, 0.2477, 0.1678], ["Sn", "2d", 0.5, 0, 0.5]], "relaxed_in": "r²SCAN", "starting_structure": "a guess, made by putting other elements into another crystal's structure, and relaxing or resizing it with learned potentials"}, "ground_state": {"method": "r²SCAN", "program": "dft", "energy_above_hull_meV_per_atom": 12, "magnetic_order": "none"}, "notes_on_the_results": {"notes": ["By Löwdin's projections, Ru1's d orbitals hold 7.50 electrons, and dxy + dx²−y² − (dxz + dyz)/2 − dz² is +0.01, with z along the axis of Vzz; Ru2's d orbitals hold 7.44 electrons, and dxy + dx²−y² − (dxz + dyz)/2 − dz² is −0.01, with z along the axis of Vzz. These counts move charge from anions to cations, so they compare only between sites with like neighbours, and to about 0.03 electron. A positive imbalance makes Vzz more positive, but uneven p orbitals, which aren't counted, often outweigh it."]}, "run_times": {"this_property": ["r²SCAN single point with electric field gradients, 2 runs (12 atoms): 11 s (480 k-points) and 16 s (960 k-points) on 16 vCPUs (AMD EPYC).", "r²SCAN single point (12 atoms, 480 k-points): 14 s on 16 vCPUs (AMD EPYC).", "Together these used 11 vCPU-minutes."]}}